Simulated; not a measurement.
{"material": "amorphous LuPO₄ on 4H-SiC", "family": "amorphous insulators on GaN and silicon carbide", "design": {"channel": "4H-SiC", "host": "Lu", "guest": "P", "share": 0.5, "nitrogen": 0}, "what": "one periodic stack of amorphous LuPO₄ and 4H-SiC(0001), with two interfaces", "formula": "Lu16C120H24O76P16Si120", "method": "Quenched from the melt with the learned potential PET-MAD, and partly relaxed in r²SCAN with the channel's inner planes held. The barriers use this stack's line-up, HSE06 edges for the channel, and dielectric-dependent PBE0 edges for the vibrating glass. The channel is two mirrored halves, whose backs are capped with hydrogen and face each other across a gap.", "check_against_measurements": {"summary": "Barriers for holes were compared with 18 photoemission values from three groups, mostly of simple oxides on GaN. A change of insulator within one group's values was 0.63 eV off, against 1.03 eV for predicting no change, but among the metal oxides alone it was hardly better than predicting no change. Barriers for electrons failed the same check (1.6 eV off, no better than no change), and oxynitrides, the interface's own dipole and the other properties are unchecked.", "properties": {"barrier for holes": {"bar": "missed, with an error in a change of 0.63 eV, where 0.5 was allowed and predicting no change gives 1.03", "least_change_taken_as_resolved": "0.65 eV"}}, "failed": {"barrier for electrons": "an error in a change of 1.63 eV, against a bar of 0.50 and 1.60 for predicting no change"}}, "known_limit": "Against 12 measured cases on GaN and SiC, ten of this method's conduction edges were within about 0.8 eV, as often high as low. MgO's was about 3 eV too low, and that of an oxide of Al and Ti 1.5 eV too high. So a change in the barrier for electrons between insulators was no better than predicting none.", "caveats": ["By our own rule, a cell is partly crystallised if its cations' strongest Bragg peak is over half a perfect crystal's. Glassy ones have 0.15 to 0.4 of it, and some lie between.", "The hybrid's gaps of these glasses can miss those of real films by about 2 eV either way. Silica's is 9.9 eV against a measured 8.9 (Afanas'ev and Stesmans, 2000), and MgO's barriers on GaN are 2.3 eV for holes and 0.1 for electrons, against a measured 1.2 and 2.8 (Supardan and colleagues, 2019)."], "quench_ps": 13.8, "partly_crystallised": false, "strongest_bragg_peak_of_the_cations": 0.215, "barriers_ev": {"electrons": 3.218, "holes": 1.759}, "r2scan_gap_at_one_k_point_ev": 0.704, "largest_force_left_ev_angstrom": 0.441, "structure_from_learned_potential": {"lattice_angstrom": [[9.228, 5.328, 0.0], [-9.228, 5.328, 0.0], [0.0, 0.0, 44.31]], "sites_fractional": [["Si", 0.9939, 0.4961, 0.6169], ["Si", 0.166, 0.8316, 0.6189], ["Si", 0.9997, 0.0012, 0.6188], ["Si", 0.1683, 0.3353, 0.6158], ["Si", 0.3265, 0.6593, 0.6156], ["Si", 0.337, 0.1681, 0.6185], ["Si", 0.4949, 0.5022, 0.6175], ["Si", 0.6587, 0.8353, 0.6201], ["Si", 0.5011, 0.0, 0.6176], ["Si", 0.6688, 0.3344, 0.6157], ["Si", 0.8305, 0.6668, 0.6207], ["Si", 0.8325, 0.1686, 0.6151], ["C", 0.1614, 0.6631, 0.6041], ["C", 0.3339, 0.0007, 0.6049], ["C", 0.168, 0.1663, 0.6049], ["C", 0.332, 0.4985, 0.6013], ["C", 0.4943, 0.8307, 0.6041], ["C", 0.501, 0.3364, 0.6049], ["C", 0.6641, 0.6699, 0.6061], ["C", 0.8302, 0.9985, 0.6054], ["C", 0.6647, 0.1659, 0.6023], ["C", 0.8323, 0.5028, 0.6034], ["C", 0.9986, 0.8338, 0.6056], ["C", 0.0007, 0.3335, 0.6029], ["Si", 0.1653, 0.6659, 0.5613], ["Si", 0.3334, 0.0002, 0.5618], ["Si", 0.167, 0.1661, 0.5616], ["Si", 0.3334, 0.4999, 0.56], ["Si", 0.4992, 0.8328, 0.5613], ["Si", 0.5001, 0.334, 0.5615], ["Si", 0.6663, 0.6677, 0.5623], ["Si", 0.8325, 0.9988, 0.5618], ["Si", 0.666, 0.1663, 0.5605], ["Si", 0.8335, 0.5012, 0.5612], ["Si", 0.9995, 0.8333, 0.5623], ["Si", 0.0004, 0.3338, 0.5606], ["C", 0.1667, 0.5, 0.5476], ["C", 0.3333, 0.8333, 0.5476], ["C", 0.1667, 1.0, 0.5476], ["C", 0.3333, 0.3333, 0.5476], ["C", 0.5, 0.6667, 0.5476], ["C", 0.5, 0.1667, 0.5476], ["C", 0.6667, 0.5, 0.5476], ["C", 0.8333, 0.8333, 0.5476], ["C", 0.6667, 1.0, 0.5476], ["C", 0.8333, 0.3333, 0.5476], ["C", 0.0, 0.6667, 0.5476], ["C", 0.0, 0.1667, 0.5476], ["Si", 0.1667, 0.5, 0.5048], ["Si", 0.3333, 0.8333, 0.5048], ["Si", 0.1667, 1.0, 0.5048], ["Si", 0.3333, 0.3333, 0.5048], ["Si", 0.5, 0.6667, 0.5048], ["Si", 0.5, 0.1667, 0.5048], ["Si", 0.6667, 0.5, 0.5048], ["Si", 0.8333, 0.8333, 0.5048], ["Si", 0.6667, 1.0, 0.5048], ["Si", 0.8333, 0.3333, 0.5048], ["Si", 0.0, 0.6667, 0.5048], ["Si", 0.0, 0.1667, 0.5048], ["C", 0.1667, 0.6667, 0.4906], ["C", 0.3333, 0.0, 0.4906], ["C", 0.1667, 0.1667, 0.4906], ["C", 0.3333, 0.5, 0.4906], ["C", 0.5, 0.8333, 0.4906], ["C", 0.5, 0.3333, 0.4906], ["C", 0.6667, 0.6667, 0.4906], ["C", 0.8333, 0.0, 0.4906], ["C", 0.6667, 0.1667, 0.4906], ["C", 0.8333, 0.5, 0.4906], ["C", 0.0, 0.8333, 0.4906], ["C", 0.0, 0.3333, 0.4906], ["Si", 0.1667, 0.6667, 0.448], ["Si", 0.3333, 0.0, 0.448], ["Si", 0.1667, 0.1667, 0.448], ["Si", 0.3333, 0.5, 0.448], ["Si", 0.5, 0.8333, 0.448], ["Si", 0.5, 0.3333, 0.448], ["Si", 0.6667, 0.6667, 0.448], ["Si", 0.8333, 0.0, 0.448], ["Si", 0.6667, 0.1667, 0.448], ["Si", 0.8333, 0.5, 0.448], ["Si", 0.0, 0.8333, 0.448], ["Si", 0.0, 0.3333, 0.448], ["C", 1.0, 0.5, 0.4339], ["C", 0.1667, 0.8333, 0.4339], ["C", 0.0, 0.0, 0.4339], ["C", 0.1667, 0.3333, 0.4339], ["C", 0.3333, 0.6667, 0.4339], ["C", 0.3333, 0.1667, 0.4339], ["C", 0.5, 0.5, 0.4339], ["C", 0.6667, 0.8333, 0.4339], ["C", 0.5, 1.0, 0.4339], ["C", 0.6667, 0.3333, 0.4339], ["C", 0.8333, 0.6667, 0.4339], ["C", 0.8333, 0.1667, 0.4339], ["Si", 1.0, 0.5, 0.3912], ["Si", 0.1667, 0.8333, 0.3912], ["Si", 0.0, 0.0, 0.3912], ["Si", 0.1667, 0.3333, 0.3912], ["Si", 0.3333, 0.6667, 0.3912], ["Si", 0.3333, 0.1667, 0.3912], ["Si", 0.5, 0.5, 0.3912], ["Si", 0.6667, 0.8333, 0.3912], ["Si", 0.5, 1.0, 0.3912], ["Si", 0.6667, 0.3333, 0.3912], ["Si", 0.8333, 0.6667, 0.3912], ["Si", 0.8333, 0.1667, 0.3912], ["C", 0.1667, 0.6667, 0.3769], ["C", 0.3333, 0.0, 0.3769], ["C", 0.1667, 0.1667, 0.3769], ["C", 0.3333, 0.5, 0.3769], ["C", 0.5, 0.8333, 0.3769], ["C", 0.5, 0.3333, 0.3769], ["C", 0.6667, 0.6667, 0.3769], ["C", 0.8333, 0.0, 0.3769], ["C", 0.6667, 0.1667, 0.3769], ["C", 0.8333, 0.5, 0.3769], ["C", 0.0, 0.8333, 0.3769], ["C", 0.0, 0.3333, 0.3769], ["H", 0.1667, 0.6667, 0.3528], ["H", 0.3333, 0.0, 0.3528], ["H", 0.1667, 0.1667, 0.3528], ["H", 0.3333, 0.5, 0.3528], ["H", 0.5, 0.8333, 0.3528], ["H", 0.5, 0.3333, 0.3528], ["H", 0.6667, 0.6667, 0.3528], ["H", 0.8333, 0.0, 0.3528], ["H", 0.6667, 0.1667, 0.3528], ["H", 0.8333, 0.5, 0.3528], ["H", 0.0, 0.8333, 0.3528], ["H", 0.0, 0.3333, 0.3528], ["Si", 0.9979, 0.5045, 0.997], ["Si", 0.1626, 0.8328, 0.9996], ["Si", 0.0017, 0.0056, 0.0018], ["Si", 0.1675, 0.3365, 0.0027], ["Si", 0.3317, 0.6674, 0.9991], ["Si", 0.332, 0.1686, 0.002], ["Si", 0.5053, 0.5037, 0.9969], ["Si", 0.669, 0.8445, 0.0003], ["Si", 0.5009, 0.0033, 0.9978], ["Si", 0.6665, 0.3318, 0.9969], ["Si", 0.8331, 0.673, 0.9999], ["Si", 0.8368, 0.1722, 0.9989], ["C", 0.166, 0.668, 0.0133], ["C", 0.3327, 0.0011, 0.0131], ["C", 0.1677, 0.1698, 0.0161], ["C", 0.3374, 0.5033, 0.0129], ["C", 0.4969, 0.8357, 0.0133], ["C", 0.501, 0.3356, 0.0126], ["C", 0.6654, 0.6715, 0.0134], ["C", 0.8373, 0.0065, 0.0148], ["C", 0.6668, 0.1676, 0.0133], ["C", 0.8307, 0.5018, 0.0127], ["C", 0.0004, 0.8376, 0.0145], ["C", 0.0019, 0.3399, 0.0136], ["Si", 0.1663, 0.6665, 0.0563], ["Si", 0.3336, 0.0, 0.0565], ["Si", 0.1667, 0.1669, 0.058], ["Si", 0.3348, 0.5012, 0.0565], ["Si", 0.499, 0.8338, 0.0564], ["Si", 0.5009, 0.3343, 0.0562], ["Si", 0.6661, 0.667, 0.0563], ["Si", 0.834, 0.0011, 0.0571], ["Si", 0.6666, 0.1669, 0.0561], ["Si", 0.8326, 0.4997, 0.0558], ["Si", 0.9999, 0.8338, 0.057], ["Si", 0.9998, 0.3348, 0.0565], ["C", 0.1667, 0.5, 0.0709], ["C", 0.3333, 0.8333, 0.0709], ["C", 0.1667, 1.0, 0.0709], ["C", 0.3333, 0.3333, 0.0709], ["C", 0.5, 0.6667, 0.0709], ["C", 0.5, 0.1667, 0.0709], ["C", 0.6667, 0.5, 0.0709], ["C", 0.8333, 0.8333, 0.0709], ["C", 0.6667, 1.0, 0.0709], ["C", 0.8333, 0.3333, 0.0709], ["C", 0.0, 0.6667, 0.0709], ["C", 0.0, 0.1667, 0.0709], ["Si", 0.1667, 0.5, 0.1136], ["Si", 0.3333, 0.8333, 0.1136], ["Si", 0.1667, 1.0, 0.1136], ["Si", 0.3333, 0.3333, 0.1136], ["Si", 0.5, 0.6667, 0.1136], ["Si", 0.5, 0.1667, 0.1136], ["Si", 0.6667, 0.5, 0.1136], ["Si", 0.8333, 0.8333, 0.1136], ["Si", 0.6667, 1.0, 0.1136], ["Si", 0.8333, 0.3333, 0.1136], ["Si", 0.0, 0.6667, 0.1136], ["Si", 0.0, 0.1667, 0.1136], ["C", 0.1667, 0.6667, 0.1279], ["C", 0.3333, 0.0, 0.1279], ["C", 0.1667, 0.1667, 0.1279], ["C", 0.3333, 0.5, 0.1279], ["C", 0.5, 0.8333, 0.1279], ["C", 0.5, 0.3333, 0.1279], ["C", 0.6667, 0.6667, 0.1279], ["C", 0.8333, 0.0, 0.1279], ["C", 0.6667, 0.1667, 0.1279], ["C", 0.8333, 0.5, 0.1279], ["C", 0.0, 0.8333, 0.1279], ["C", 0.0, 0.3333, 0.1279], ["Si", 0.1667, 0.6667, 0.1705], ["Si", 0.3333, 0.0, 0.1705], ["Si", 0.1667, 0.1667, 0.1705], ["Si", 0.3333, 0.5, 0.1705], ["Si", 0.5, 0.8333, 0.1705], ["Si", 0.5, 0.3333, 0.1705], ["Si", 0.6667, 0.6667, 0.1705], ["Si", 0.8333, 0.0, 0.1705], ["Si", 0.6667, 0.1667, 0.1705], ["Si", 0.8333, 0.5, 0.1705], ["Si", 0.0, 0.8333, 0.1705], ["Si", 0.0, 0.3333, 0.1705], ["C", 1.0, 0.5, 0.1846], ["C", 0.1667, 0.8333, 0.1846], ["C", 0.0, 0.0, 0.1846], ["C", 0.1667, 0.3333, 0.1846], ["C", 0.3333, 0.6667, 0.1846], ["C", 0.3333, 0.1667, 0.1846], ["C", 0.5, 0.5, 0.1846], ["C", 0.6667, 0.8333, 0.1846], ["C", 0.5, 1.0, 0.1846], ["C", 0.6667, 0.3333, 0.1846], ["C", 0.8333, 0.6667, 0.1846], ["C", 0.8333, 0.1667, 0.1846], ["Si", 1.0, 0.5, 0.2273], ["Si", 0.1667, 0.8333, 0.2273], ["Si", 0.0, 0.0, 0.2273], ["Si", 0.1667, 0.3333, 0.2273], ["Si", 0.3333, 0.6667, 0.2273], ["Si", 0.3333, 0.1667, 0.2273], ["Si", 0.5, 0.5, 0.2273], ["Si", 0.6667, 0.8333, 0.2273], ["Si", 0.5, 1.0, 0.2273], ["Si", 0.6667, 0.3333, 0.2273], ["Si", 0.8333, 0.6667, 0.2273], ["Si", 0.8333, 0.1667, 0.2273], ["C", 0.1667, 0.6667, 0.2415], ["C", 0.3333, 0.0, 0.2415], ["C", 0.1667, 0.1667, 0.2415], ["C", 0.3333, 0.5, 0.2415], ["C", 0.5, 0.8333, 0.2415], ["C", 0.5, 0.3333, 0.2415], ["C", 0.6667, 0.6667, 0.2415], ["C", 0.8333, 0.0, 0.2415], ["C", 0.6667, 0.1667, 0.2415], ["C", 0.8333, 0.5, 0.2415], ["C", 0.0, 0.8333, 0.2415], ["C", 0.0, 0.3333, 0.2415], ["H", 0.1667, 0.6667, 0.2657], ["H", 0.3333, 0.0, 0.2657], ["H", 0.1667, 0.1667, 0.2657], ["H", 0.3333, 0.5, 0.2657], ["H", 0.5, 0.8333, 0.2657], ["H", 0.5, 0.3333, 0.2657], ["H", 0.6667, 0.6667, 0.2657], ["H", 0.8333, 0.0, 0.2657], ["H", 0.6667, 0.1667, 0.2657], ["H", 0.8333, 0.5, 0.2657], ["H", 0.0, 0.8333, 0.2657], ["H", 0.0, 0.3333, 0.2657], ["O", 0.5389, 0.2102, 0.7655], ["O", 0.2354, 0.9047, 0.8624], ["O", 0.0281, 0.641, 0.7145], ["P", 0.6827, 0.7535, 0.747], ["O", 0.0883, 0.8869, 0.9064], ["O", 0.5777, 0.5963, 0.7653], ["O", 0.6705, 0.0191, 0.7018], ["O", 0.15, 0.8284, 0.963], ["O", 0.5593, 0.1557, 0.8218], ["O", 0.9782, 0.8363, 0.8535], ["O", 0.7914, 0.5076, 0.7369], ["P", 0.8226, 0.3206, 0.667], ["O", 0.8387, 0.789, 0.7501], ["O", 0.4601, 0.5011, 0.6544], ["P", 0.9431, 0.5298, 0.7404], ["O", 0.0306, 0.0386, 0.9634], ["Lu", 0.9901, 0.7848, 0.8086], ["Lu", 0.4503, 0.3373, 0.756], ["O", 0.3627, 0.1799, 0.6554], ["O", 0.4108, 0.8164, 0.8438], ["O", 0.3099, 0.4938, 0.7014], ["O", 0.473, 0.9644, 0.7816], ["Lu", 0.2112, 0.6471, 0.8662], ["O", 0.0259, 0.42, 0.797], ["P", 0.3474, 0.1752, 0.6908], ["P", 0.5661, 0.9202, 0.6793], ["O", 0.1939, 0.164, 0.6942], ["O", 0.994, 0.5175, 0.9608], ["O", 0.5696, 0.659, 0.8214], ["P", 0.1146, 0.9382, 0.8729], ["O", 0.9851, 0.5649, 0.8857], ["O", 0.1648, 0.0951, 0.8664], ["Lu", 0.467, 0.7828, 0.802], ["O", 0.1843, 0.1953, 0.9186], ["O", 0.5214, 0.5066, 0.9597], ["P", 0.7554, 0.9908, 0.8806], ["O", 0.0815, 0.9851, 0.7878], ["O", 0.6399, 0.8544, 0.7611], ["P", 0.0333, 0.035, 0.6909], ["O", 0.1067, 0.6691, 0.8209], ["Lu", 0.6762, 0.7215, 0.9366], ["O", 0.5133, 0.4111, 0.8023], ["P", 0.6105, 0.5716, 0.8005], ["O", 0.3206, 0.6507, 0.9614], ["O", 0.962, 0.1296, 0.7708], ["O", 0.471, 0.4348, 0.8832], ["Lu", 0.2288, 0.8154, 0.6979], ["O", 0.2085, 0.4694, 0.8494], ["O", 0.3411, 0.0412, 0.703], ["P", 0.1122, 0.579, 0.7944], ["O", 0.0023, 0.0221, 0.6557], ["O", 0.8323, 0.1919, 0.652], ["Lu", 0.6998, 0.1515, 0.9298], ["O", 0.8398, 0.6962, 0.9635], ["O", 0.7425, 0.5912, 0.9105], ["P", 0.0993, 0.1374, 0.7853], ["O", 0.2625, 0.6406, 0.7811], ["O", 0.9401, 0.0812, 0.7061], ["O", 0.525, 0.0053, 0.6545], ["O", 0.4231, 0.8102, 0.6926], ["Lu", 0.9691, 0.6579, 0.9314], ["Lu", 0.8321, 0.1623, 0.7374], ["Lu", 0.8321, 0.6837, 0.7045], ["O", 0.3029, 0.1641, 0.963], ["O", 0.9615, 0.4604, 0.6543], ["O", 0.613, 0.9917, 0.89], ["O", 0.7759, 0.018, 0.8461], ["O", 0.8218, 0.6589, 0.6566], ["O", 0.2275, 0.5098, 0.9099], ["O", 0.7364, 0.8387, 0.8875], ["Lu", 0.4701, 0.0282, 0.8616], ["O", 0.6434, 0.7065, 0.714], ["Lu", 0.5624, 0.3703, 0.9215], ["O", 0.7712, 0.6306, 0.8028], ["Lu", 0.3128, 0.9673, 0.9317], ["O", 0.7344, 0.1646, 0.7824], ["O", 0.4831, 0.6953, 0.9162], ["P", 0.5731, 0.1245, 0.7887], ["O", 0.1764, 0.8237, 0.6544], ["O", 0.2311, 0.2265, 0.7645], ["O", 0.6556, 0.3159, 0.9601], ["O", 0.8689, 0.1122, 0.8998], ["Lu", 0.6648, 0.6173, 0.8685], ["Lu", 0.911, 0.2178, 0.8201], ["O", 0.6773, 0.8724, 0.9647], ["O", 0.8448, 0.1804, 0.963], ["P", 0.3316, 0.6495, 0.9264], ["P", 0.1657, 0.1781, 0.9515], ["O", 0.1888, 0.3559, 0.6529], ["O", 0.6909, 0.3271, 0.6527], ["O", 0.4552, 0.3124, 0.7058], ["O", 0.6377, 0.8511, 0.6573], ["O", 0.0293, 0.8961, 0.6998], ["O", 0.7608, 0.4926, 0.8549], ["O", 0.1741, 0.3153, 0.9651], ["O", 0.4681, 0.1381, 0.9046], ["O", 0.7498, 0.3429, 0.9005], ["P", 0.3193, 0.4943, 0.6689], ["P", 0.8421, 0.4341, 0.8733], ["O", 0.803, 0.3001, 0.6994], ["O", 0.2884, 0.7617, 0.9138], ["O", 0.9653, 0.4024, 0.741], ["O", 0.8757, 0.3398, 0.853], ["O", 0.4945, 0.0067, 0.9606], ["Lu", 0.2438, 0.3364, 0.8774], ["O", 0.1086, 0.2053, 0.8159], ["O", 0.0203, 0.6252, 0.7704], ["O", 0.3103, 0.622, 0.6522]]}, "structure_after_r2scan": {"lattice_angstrom": [[9.228, 5.328, 0.0], [-9.228, 5.328, 0.0], [0.0, 0.0, 44.31]], "sites_fractional": [["Si", 0.9956, 0.4953, 0.6169], ["Si", 0.1659, 0.8287, 0.6194], ["Si", 0.0031, 0.998, 0.6186], ["Si", 0.1683, 0.3328, 0.6161], ["Si", 0.3267, 0.6576, 0.6162], ["Si", 0.3365, 0.165, 0.6192], ["Si", 0.4952, 0.5004, 0.6184], ["Si", 0.6607, 0.8335, 0.6205], ["Si", 0.5016, 0.9976, 0.6182], ["Si", 0.6695, 0.3322, 0.6168], ["Si", 0.831, 0.6643, 0.6215], ["Si", 0.8338, 0.1668, 0.6155], ["C", 0.1628, 0.662, 0.6041], ["C", 0.3342, 0.9985, 0.6053], ["C", 0.1689, 0.165, 0.6047], ["C", 0.3326, 0.4971, 0.6017], ["C", 0.4954, 0.8288, 0.6045], ["C", 0.5013, 0.3343, 0.6058], ["C", 0.6648, 0.6678, 0.6066], ["C", 0.8327, 0.9972, 0.6059], ["C", 0.6651, 0.1639, 0.6028], ["C", 0.8324, 0.5005, 0.6038], ["C", 0.9988, 0.8303, 0.6054], ["C", 0.0014, 0.332, 0.6029], ["Si", 0.1654, 0.6656, 0.5614], ["Si", 0.3334, 0.9998, 0.5621], ["Si", 0.1674, 0.166, 0.5616], ["Si", 0.3334, 0.4996, 0.5604], ["Si", 0.4992, 0.8323, 0.5616], ["Si", 0.5003, 0.3337, 0.5619], ["Si", 0.6664, 0.6672, 0.5626], ["Si", 0.8328, 0.9986, 0.562], ["Si", 0.6659, 0.1661, 0.5608], ["Si", 0.8333, 0.5009, 0.5615], ["Si", 0.9995, 0.8323, 0.5624], ["Si", 0.0006, 0.3336, 0.5607], ["C", 0.1667, 0.5, 0.5476], ["C", 0.3333, 0.8333, 0.5476], ["C", 0.1667, 1.0, 0.5476], ["C", 0.3333, 0.3333, 0.5476], ["C", 0.5, 0.6667, 0.5476], ["C", 0.5, 0.1667, 0.5476], ["C", 0.6667, 0.5, 0.5476], ["C", 0.8333, 0.8333, 0.5476], ["C", 0.6667, 1.0, 0.5476], ["C", 0.8333, 0.3333, 0.5476], ["C", 0.0, 0.6667, 0.5476], ["C", 0.0, 0.1667, 0.5476], ["Si", 0.1667, 0.5, 0.5048], ["Si", 0.3333, 0.8333, 0.5048], ["Si", 0.1667, 1.0, 0.5048], ["Si", 0.3333, 0.3333, 0.5048], ["Si", 0.5, 0.6667, 0.5048], ["Si", 0.5, 0.1667, 0.5048], ["Si", 0.6667, 0.5, 0.5048], ["Si", 0.8333, 0.8333, 0.5048], ["Si", 0.6667, 1.0, 0.5048], ["Si", 0.8333, 0.3333, 0.5048], ["Si", 0.0, 0.6667, 0.5048], ["Si", 0.0, 0.1667, 0.5048], ["C", 0.1667, 0.6667, 0.4906], ["C", 0.3333, 0.0, 0.4906], ["C", 0.1667, 0.1667, 0.4906], ["C", 0.3333, 0.5, 0.4906], ["C", 0.5, 0.8333, 0.4906], ["C", 0.5, 0.3333, 0.4906], ["C", 0.6667, 0.6667, 0.4906], ["C", 0.8333, 0.0, 0.4906], ["C", 0.6667, 0.1667, 0.4906], ["C", 0.8333, 0.5, 0.4906], ["C", 0.0, 0.8333, 0.4906], ["C", 0.0, 0.3333, 0.4906], ["Si", 0.1667, 0.6667, 0.448], ["Si", 0.3333, 0.0, 0.448], ["Si", 0.1667, 0.1667, 0.448], ["Si", 0.3333, 0.5, 0.448], ["Si", 0.5, 0.8333, 0.448], ["Si", 0.5, 0.3333, 0.448], ["Si", 0.6667, 0.6667, 0.448], ["Si", 0.8333, 0.0, 0.448], ["Si", 0.6667, 0.1667, 0.448], ["Si", 0.8333, 0.5, 0.448], ["Si", 0.0, 0.8333, 0.448], ["Si", 0.0, 0.3333, 0.448], ["C", 1.0, 0.5, 0.4339], ["C", 0.1667, 0.8333, 0.4339], ["C", 0.0, 0.0, 0.4339], ["C", 0.1667, 0.3333, 0.4339], ["C", 0.3333, 0.6667, 0.4339], ["C", 0.3333, 0.1667, 0.4339], ["C", 0.5, 0.5, 0.4339], ["C", 0.6667, 0.8333, 0.4339], ["C", 0.5, 1.0, 0.4339], ["C", 0.6667, 0.3333, 0.4339], ["C", 0.8333, 0.6667, 0.4339], ["C", 0.8333, 0.1667, 0.4339], ["Si", 1.0, 0.5, 0.3912], ["Si", 0.1667, 0.8333, 0.3912], ["Si", 0.0, 0.0, 0.3912], ["Si", 0.1667, 0.3333, 0.3912], ["Si", 0.3333, 0.6667, 0.3912], ["Si", 0.3333, 0.1667, 0.3912], ["Si", 0.5, 0.5, 0.3912], ["Si", 0.6667, 0.8333, 0.3912], ["Si", 0.5, 1.0, 0.3912], ["Si", 0.6667, 0.3333, 0.3912], ["Si", 0.8333, 0.6667, 0.3912], ["Si", 0.8333, 0.1667, 0.3912], ["C", 0.1667, 0.6667, 0.3769], ["C", 0.3333, 0.0, 0.3769], ["C", 0.1667, 0.1667, 0.3769], ["C", 0.3333, 0.5, 0.3769], ["C", 0.5, 0.8333, 0.3769], ["C", 0.5, 0.3333, 0.3769], ["C", 0.6667, 0.6667, 0.3769], ["C", 0.8333, 0.0, 0.3769], ["C", 0.6667, 0.1667, 0.3769], ["C", 0.8333, 0.5, 0.3769], ["C", 0.0, 0.8333, 0.3769], ["C", 0.0, 0.3333, 0.3769], ["H", 0.1667, 0.6667, 0.3528], ["H", 0.3333, 0.0, 0.3528], ["H", 0.1667, 0.1667, 0.3528], ["H", 0.3333, 0.5, 0.3528], ["H", 0.5, 0.8333, 0.3528], ["H", 0.5, 0.3333, 0.3528], ["H", 0.6667, 0.6667, 0.3528], ["H", 0.8333, 0.0, 0.3528], ["H", 0.6667, 0.1667, 0.3528], ["H", 0.8333, 0.5, 0.3528], ["H", 0.0, 0.8333, 0.3528], ["H", 0.0, 0.3333, 0.3528], ["Si", 0.9972, 0.503, 0.9984], ["Si", 0.163, 0.8322, 0.0004], ["Si", 0.0016, 0.0045, 0.0018], ["Si", 0.167, 0.335, 0.003], ["Si", 0.3294, 0.6643, 0.0002], ["Si", 0.3322, 0.1682, 0.0022], ["Si", 0.504, 0.5031, 0.998], ["Si", 0.67, 0.8417, 0.9997], ["Si", 0.4998, 0.0004, 0.999], ["Si", 0.6645, 0.3309, 0.9988], ["Si", 0.8331, 0.672, 0.0001], ["Si", 0.8372, 0.1709, 0.0004], ["C", 0.1658, 0.6675, 0.0141], ["C", 0.3328, 0.0009, 0.0135], ["C", 0.1674, 0.1684, 0.0163], ["C", 0.3356, 0.5016, 0.0138], ["C", 0.4978, 0.8332, 0.0132], ["C", 0.4992, 0.3347, 0.0136], ["C", 0.6663, 0.671, 0.0138], ["C", 0.8361, 0.0038, 0.015], ["C", 0.6662, 0.1658, 0.014], ["C", 0.8304, 0.5013, 0.0134], ["C", 0.0004, 0.8369, 0.0147], ["C", 0.0022, 0.3388, 0.0143], ["Si", 0.1663, 0.6665, 0.0565], ["Si", 0.3336, 0.0001, 0.0565], ["Si", 0.1666, 0.1666, 0.0579], ["Si", 0.3345, 0.5007, 0.0566], ["Si", 0.4993, 0.8331, 0.0562], ["Si", 0.5002, 0.334, 0.0564], ["Si", 0.6662, 0.667, 0.0563], ["Si", 0.8338, 0.0003, 0.057], ["Si", 0.6664, 0.1663, 0.0563], ["Si", 0.8325, 0.4998, 0.056], ["Si", 0.9997, 0.8338, 0.0569], ["Si", 0.0001, 0.3348, 0.0567], ["C", 0.1667, 0.5, 0.0709], ["C", 0.3333, 0.8333, 0.0709], ["C", 0.1667, 1.0, 0.0709], ["C", 0.3333, 0.3333, 0.0709], ["C", 0.5, 0.6667, 0.0709], ["C", 0.5, 0.1667, 0.0709], ["C", 0.6667, 0.5, 0.0709], ["C", 0.8333, 0.8333, 0.0709], ["C", 0.6667, 1.0, 0.0709], ["C", 0.8333, 0.3333, 0.0709], ["C", 0.0, 0.6667, 0.0709], ["C", 0.0, 0.1667, 0.0709], ["Si", 0.1667, 0.5, 0.1136], ["Si", 0.3333, 0.8333, 0.1136], ["Si", 0.1667, 1.0, 0.1136], ["Si", 0.3333, 0.3333, 0.1136], ["Si", 0.5, 0.6667, 0.1136], ["Si", 0.5, 0.1667, 0.1136], ["Si", 0.6667, 0.5, 0.1136], ["Si", 0.8333, 0.8333, 0.1136], ["Si", 0.6667, 1.0, 0.1136], ["Si", 0.8333, 0.3333, 0.1136], ["Si", 0.0, 0.6667, 0.1136], ["Si", 0.0, 0.1667, 0.1136], ["C", 0.1667, 0.6667, 0.1279], ["C", 0.3333, 0.0, 0.1279], ["C", 0.1667, 0.1667, 0.1279], ["C", 0.3333, 0.5, 0.1279], ["C", 0.5, 0.8333, 0.1279], ["C", 0.5, 0.3333, 0.1279], ["C", 0.6667, 0.6667, 0.1279], ["C", 0.8333, 0.0, 0.1279], ["C", 0.6667, 0.1667, 0.1279], ["C", 0.8333, 0.5, 0.1279], ["C", 0.0, 0.8333, 0.1279], ["C", 0.0, 0.3333, 0.1279], ["Si", 0.1667, 0.6667, 0.1705], ["Si", 0.3333, 0.0, 0.1705], ["Si", 0.1667, 0.1667, 0.1705], ["Si", 0.3333, 0.5, 0.1705], ["Si", 0.5, 0.8333, 0.1705], ["Si", 0.5, 0.3333, 0.1705], ["Si", 0.6667, 0.6667, 0.1705], ["Si", 0.8333, 0.0, 0.1705], ["Si", 0.6667, 0.1667, 0.1705], ["Si", 0.8333, 0.5, 0.1705], ["Si", 0.0, 0.8333, 0.1705], ["Si", 0.0, 0.3333, 0.1705], ["C", 1.0, 0.5, 0.1846], ["C", 0.1667, 0.8333, 0.1846], ["C", 0.0, 0.0, 0.1846], ["C", 0.1667, 0.3333, 0.1846], ["C", 0.3333, 0.6667, 0.1846], ["C", 0.3333, 0.1667, 0.1846], ["C", 0.5, 0.5, 0.1846], ["C", 0.6667, 0.8333, 0.1846], ["C", 0.5, 1.0, 0.1846], ["C", 0.6667, 0.3333, 0.1846], ["C", 0.8333, 0.6667, 0.1846], ["C", 0.8333, 0.1667, 0.1846], ["Si", 1.0, 0.5, 0.2273], ["Si", 0.1667, 0.8333, 0.2273], ["Si", 0.0, 0.0, 0.2273], ["Si", 0.1667, 0.3333, 0.2273], ["Si", 0.3333, 0.6667, 0.2273], ["Si", 0.3333, 0.1667, 0.2273], ["Si", 0.5, 0.5, 0.2273], ["Si", 0.6667, 0.8333, 0.2273], ["Si", 0.5, 1.0, 0.2273], ["Si", 0.6667, 0.3333, 0.2273], ["Si", 0.8333, 0.6667, 0.2273], ["Si", 0.8333, 0.1667, 0.2273], ["C", 0.1667, 0.6667, 0.2415], ["C", 0.3333, 0.0, 0.2415], ["C", 0.1667, 0.1667, 0.2415], ["C", 0.3333, 0.5, 0.2415], ["C", 0.5, 0.8333, 0.2415], ["C", 0.5, 0.3333, 0.2415], ["C", 0.6667, 0.6667, 0.2415], ["C", 0.8333, 0.0, 0.2415], ["C", 0.6667, 0.1667, 0.2415], ["C", 0.8333, 0.5, 0.2415], ["C", 0.0, 0.8333, 0.2415], ["C", 0.0, 0.3333, 0.2415], ["H", 0.1667, 0.6667, 0.2657], ["H", 0.3333, 0.0, 0.2657], ["H", 0.1667, 0.1667, 0.2657], ["H", 0.3333, 0.5, 0.2657], ["H", 0.5, 0.8333, 0.2657], ["H", 0.5, 0.3333, 0.2657], ["H", 0.6667, 0.6667, 0.2657], ["H", 0.8333, 0.0, 0.2657], ["H", 0.6667, 0.1667, 0.2657], ["H", 0.8333, 0.5, 0.2657], ["H", 0.0, 0.8333, 0.2657], ["H", 0.0, 0.3333, 0.2657], ["O", 0.5294, 0.1264, 0.7651], ["O", 0.2445, 0.9005, 0.8614], ["O", 0.0296, 0.6307, 0.717], ["P", 0.6878, 0.7051, 0.7585], ["O", 0.0989, 0.8906, 0.9049], ["O", 0.5985, 0.5333, 0.7705], ["O", 0.6724, 0.0185, 0.7023], ["O", 0.1528, 0.8301, 0.9638], ["O", 0.6137, 0.1141, 0.8196], ["O", 0.9891, 0.8383, 0.8523], ["O", 0.7895, 0.4838, 0.7375], ["P", 0.8305, 0.3213, 0.667], ["O", 0.8476, 0.7548, 0.763], ["O", 0.4599, 0.5004, 0.6554], ["P", 0.9445, 0.5156, 0.7422], ["O", 0.0325, 0.0389, 0.9636], ["Lu", 0.9844, 0.7799, 0.8064], ["Lu", 0.4783, 0.2865, 0.7582], ["O", 0.3582, 0.1722, 0.6563], ["O", 0.4128, 0.7991, 0.8479], ["O", 0.305, 0.4891, 0.7017], ["O", 0.4658, 0.8899, 0.7877], ["Lu", 0.2075, 0.6478, 0.8682], ["O", 0.967, 0.3972, 0.8045], ["P", 0.346, 0.16, 0.6916], ["P", 0.5713, 0.9187, 0.6795], ["O", 0.1934, 0.1489, 0.6972], ["O", 0.9945, 0.5173, 0.9624], ["O", 0.5313, 0.5536, 0.8253], ["P", 0.1273, 0.9409, 0.8711], ["O", 0.9817, 0.5342, 0.8889], ["O", 0.1827, 0.1, 0.8651], ["Lu", 0.422, 0.6802, 0.813], ["O", 0.1846, 0.1972, 0.9182], ["O", 0.5169, 0.508, 0.9613], ["P", 0.7546, 0.9404, 0.8804], ["O", 0.1034, 0.9872, 0.7884], ["O", 0.6228, 0.7712, 0.7777], ["P", 0.0343, 0.0216, 0.6904], ["O", 0.0943, 0.6572, 0.8232], ["Lu", 0.6658, 0.6946, 0.9354], ["O", 0.5525, 0.3419, 0.8047], ["P", 0.6135, 0.502, 0.8059], ["O", 0.3077, 0.6384, 0.9628], ["O", 0.0079, 0.1234, 0.7579], ["O", 0.4859, 0.425, 0.887], ["Lu", 0.231, 0.7961, 0.6976], ["O", 0.2625, 0.5058, 0.8472], ["O", 0.3376, 0.0228, 0.7025], ["P", 0.0814, 0.5489, 0.7987], ["O", 0.024, 0.0069, 0.6552], ["O", 0.8355, 0.1904, 0.6523], ["Lu", 0.6973, 0.0751, 0.933], ["O", 0.8411, 0.6945, 0.9638], ["O", 0.7579, 0.5717, 0.9122], ["P", 0.1158, 0.1358, 0.7825], ["O", 0.2243, 0.5807, 0.7858], ["O", 0.9322, 0.0678, 0.7], ["O", 0.5254, 0.0009, 0.6552], ["O", 0.4321, 0.804, 0.6934], ["Lu", 0.9785, 0.6583, 0.9328], ["Lu", 0.8555, 0.1595, 0.7349], ["Lu", 0.8334, 0.6671, 0.7055], ["O", 0.3023, 0.1607, 0.9629], ["O", 0.9675, 0.462, 0.6544], ["O", 0.6274, 0.9724, 0.8859], ["O", 0.8071, 0.9863, 0.8479], ["O", 0.8214, 0.6539, 0.6575], ["O", 0.2375, 0.5069, 0.9102], ["O", 0.703, 0.7763, 0.8836], ["Lu", 0.4822, 0.0137, 0.8602], ["O", 0.6608, 0.6887, 0.7245], ["Lu", 0.5921, 0.3392, 0.9194], ["O", 0.7709, 0.5899, 0.8163], ["Lu", 0.3128, 0.9679, 0.9321], ["O", 0.7346, 0.0856, 0.7767], ["O", 0.4834, 0.7165, 0.9201], ["P", 0.5781, 0.0476, 0.7873], ["O", 0.1731, 0.8153, 0.655], ["O", 0.2725, 0.2342, 0.7706], ["O", 0.6456, 0.3113, 0.9629], ["O", 0.8538, 0.0219, 0.9066], ["Lu", 0.6906, 0.5777, 0.868], ["Lu", 0.8769, 0.1797, 0.8223], ["O", 0.6818, 0.8632, 0.9635], ["O", 0.85, 0.1751, 0.9648], ["P", 0.3267, 0.6475, 0.9281], ["P", 0.1664, 0.1777, 0.9511], ["O", 0.188, 0.3502, 0.6534], ["O", 0.6955, 0.3257, 0.654], ["O", 0.4592, 0.2918, 0.7072], ["O", 0.6432, 0.849, 0.6579], ["O", 0.0201, 0.883, 0.703], ["O", 0.7313, 0.3901, 0.8659], ["O", 0.1759, 0.3138, 0.9656], ["O", 0.4805, 0.1158, 0.9034], ["O", 0.7846, 0.2979, 0.9116], ["P", 0.3165, 0.4898, 0.6692], ["P", 0.8535, 0.3787, 0.882], ["O", 0.8248, 0.3066, 0.6995], ["O", 0.2667, 0.7479, 0.9162], ["O", 0.975, 0.3941, 0.7445], ["O", 0.9091, 0.2956, 0.8634], ["O", 0.4911, 0.9955, 0.9617], ["Lu", 0.2663, 0.3476, 0.8784], ["O", 0.0799, 0.1937, 0.8106], ["O", 0.0081, 0.6082, 0.7726], ["O", 0.3052, 0.6176, 0.6529]]}, "definitions": "The barrier for holes is the channel's valence edge less the insulator's, and that for electrons is the insulator's conduction edge less the channel's. By our own rule, the glass's valence edge passes over one filled level for every 20 anions, which in oxides usually puts it 0.2 to 0.7 eV under the highest, and with nitrogen can put it further. Its conduction edge passes over up to as many empty levels that are spread over fewer than ten atoms.", "run_times": ["r²SCAN and HSE06 on the channel's crystal (8 atoms): 8 s on 16 vCPUs (Intel Xeon).", "melt, quench and vibrations of the glass with PET-MAD, 6 runs (108 atoms): 1,271 to 2,222 s each on 4 vCPUs (AMD EPYC, Intel Xeon).", "r²SCAN relaxation of the glass in the DFT code, 6 runs (108 atoms): 441 to 1,152 s each on 16 vCPUs (AMD EPYC, Intel Xeon).", "levels of the glass in the DFT code, once with HSE06 and twice with dielectric-dependent PBE0, 6 runs (108 atoms): 359 to 1,493 s each on 16 vCPUs (AMD EPYC, Intel Xeon).", "melt and quench of the insulator on the channel with PET-MAD, 10 runs (276 atoms): 870 to 1,468 s each on 16 vCPUs (AMD EPYC, Intel Xeon).", "r²SCAN relaxation of the stack in the DFT code, 10 runs (372 atoms): 247 to 633 s each on 16 vCPUs (AMD EPYC, Intel Xeon)."]}